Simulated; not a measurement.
{"formula": "CoSb2O6", "space_group": "P4_2/mnm", "property": "relaxed structure and ground state", "method": {"name": "r²SCAN+U (U = 2.3 eV on Co)", "program": "dft", "spin_orbit_shift_from": {"band gap": "r²SCAN+U+SOC", "formation energy": "r²SCAN+U+SOC"}, "in_general": "The crystal is relaxed with density functional theory in a plane-wave PAW code, using r²SCAN+U, with spin. That is r²SCAN, a meta-GGA functional, with Dudarev's U of 1.4 eV on Ti, 1 eV on V, 1 eV on Cr, 1.7 eV on Mn, 2.5 eV on Fe, 2.3 eV on Co, 2.4 eV on Ni, 2.7 eV on Mo and 3 eV on W. DFT starts from a learned potential's guess (PET-MAD or PET-OMat) where that lies near the starting structure, and from the starting structure too where the guess goes far. A few collinear magnetic orders are tried wherever a moment survives, and the relaxation keeps the starting symmetry unless such an order, or an order of the orbitals, lowers it. All this is at 0 K, for perfectly ordered crystals, without zero-point energy, spin–orbit coupling or long-range dispersion forces. Each U acts on the metal's d orbitals, made orthogonal to its neighbours' orbitals. Shinagawa et al. fitted the values to oxides' enthalpies and cathodes' voltages (2026, arXiv:2611.35542), and we refitted V's and Fe's to measured enthalpies, since theirs act on other orbitals and are too strong on these. With a U the d electrons can settle in several states. So where a magnetic ion's electrons have a choice of orbitals, or a magnet has little or no gap, the DFT code searches for the lowest state within the cell. Where its orbitals have less symmetry than the crystal, the atoms are free to follow. Bonding puts some charge into orbitals that are formally empty, most often under 0.4 of an electron for each orbital and spin, but up to about 0.75 in those that point at the anions around trivalent or tetravalent Mn or Ni. So a d shell's printed occupations add up to more than its ion's count, by about 0.3 for a divalent ion in an oxide, 1 for a trivalent one, 2 for a tetravalent one, and 2 to 4.5 where it is formally empty.", "caveats": ["The reference energies of O₂, F₂, Cl₂ and each metal with a U, and most values of U, were fitted to measured formation enthalpies, which may have included this crystal's."]}, "caution": "Some of these results are doubtful; see the notes after them.", "values": {"volume_Å3_per_atom": 11.31, "density_g_per_cm3": 6.5, "formation_energy_eV_per_atom": -1.635, "band_gap_eV": 1.18, "least_direct_gap_eV": 1.18, "formation_energy_with_spin_orbit_eV_per_atom": -1.626, "band_gap_with_spin_orbit_eV": 1.18, "magnetic_order": "antiferromagnetic", "net_spin_moment_μB_per_formula_unit": 0.0, "largest_atomic_spin_moment_μB": 2.61}, "structure": {"cell": {"a": 4.671, "c": 9.327}, "sites": [["Co", "2a", 0, 0, 0], ["Sb", "4e", 0, 0, 0.3322], ["O", "4f", 0.3105, 0.3105, 0], ["O", "8j", 0.3011, 0.3011, 0.3266]], "relaxed_in": "r²SCAN+U (U = 2.3 eV on Co)", "starting_structure": "a measured one from the Crystallography Open Database", "before_relaxation": {"space_group": "P4_2/mnm", "cell": {"a": 4.65, "c": 9.276}, "sites": [["Co", "2a", 0, 0, 0], ["Sb", "4e", 0, 0, 0.3358], ["O", "4f", 0.3082, 0.3082, 0], ["O", "8j", 0.3026, 0.3026, 0.3264]]}}, "measured": ["Measured at an unlisted temperature: a = 4.650 Å and c = 9.276 Å (Reimers et al., Journal of Solid State Chemistry 83, 20, 1989; COD 1530639). The relaxed volume is 1.5% larger. In the measured cell, the relaxed fractional coordinates put every atom within 0.04 Å of its measured place."], "notes_on_the_results": {"notes": ["Relaxed CoSb₂O₆: space group P4_2/mnm, 18 atoms in the primitive cell, 11.31 Å³ per atom, 6.50 g/cm³", "Neighbours: Co has 6 O (2 at 2.05 and 4 at 2.08 Å) [CoO₆ octahedron, angles 78 to 102°]. Sb has 6 O (2 at 1.98, 2 at 1.99 and 2 at 2.00 Å) [SbO₆ octahedron, angles 77 to 100°]. O1 has 2 Sb at 2.00 Å and 1 Co at 2.05 Å. O2 has 2 Sb at 1.98 and 1.99 Å and 1 Co at 2.08 Å. The shortest Co–Sb distance is 3.10 Å and Sb–Sb 3.13 Å.", "Formation energy: −1.635 eV per atom, from Co's fitted energy, rhombohedral Sb (space group R-3m) and O₂'s fitted energy.", "Magnetism: antiferromagnetic, with no net moment. Spins are opposed in half of the Co–Co pairs at 4.67 Å and in half at 5.71 Å. The spins form (100) layers 2.3 Å apart, two up and two down. The moments within atomic spheres, whose radii are about 0.4 of each atom's shortest bond and so grow with it, are Co ±2.61 μB.", "This is the lowest state found from six collinear starts. On the structure relaxed from parallel spins, rougher runs with fewer k-points give the states these energies in meV per Co, by the share of Co–Co pairs that are opposed: this order (half at 4.67 Å and half at 5.71 Å), −3.9; parallel, 0; all at 4.67 Å and half at 5.71 Å, +0.6; none at 4.67 Å and half at 5.71 Å, +0.7. With the full k-points, and relaxed only where that promised a gain, this state lies 3.9 meV per Co below parallel spins. Relaxing this order promised next to no gain, so its structure is the one to which the parallel start relaxed. The list leaves out further states, from +1.4 up.", "Occupations of the d shells' natural orbitals, out of 1 for each spin, with U = 2.3 eV on Co: Co, majority 1.00 × 2, 0.99 × 3 and minority 0.99 × 2, 0.12, 0.11, 0.04.", "These electrons may settle in several states, and this is the lowest that a search found in this cell.", "Band gap (r²SCAN+U): 1.18 eV, direct. That is in the zone of the magnetic cell, which is twice as large as the crystal's primitive cell and folds its bands.", "Band gap in r²SCAN+U, with spin–orbit coupling: 1.18 eV, against 1.18 eV without it.", "Spin moments in μB with the coupling (and without it, on the same k-mesh), given without their signs, and started from the ground state's own along c: Co 2.61 (2.61). Orbital moments aren't counted.", "In r²SCAN+U the coupling raises the formation energy by 0.009 eV per atom, to −1.626."]}, "run_times": {"this_calculation": ["r²SCAN+U single point, 13 runs: from 5 s (18 atoms, 36 k-points, light settings) to 54 s (36 atoms, 24 k-points, spin-polarised) on 4 vCPUs (AMD EPYC), summing to 4.0 min.", "r²SCAN+U single point, 4 runs (36 atoms, spin-polarised): from 14 s (3×3×3 k-mesh, light settings) to 40 s (96 k-points) on 16 vCPUs, summing to 90 s.", "r²SCAN+U search for the lowest filling of the orbitals, 2 runs (spin-polarised, light settings): 26 s (18 atoms, 18 k-points) and 46 s (36 atoms, 12 k-points) on 4 vCPUs (AMD EPYC).", "r²SCAN+U relaxation (18 atoms, 100 k-points, spin-polarised, 6 steps): 13 s on 16 vCPUs (AMD EPYC).", "r²SCAN+U single point with band energies, 2 runs (36 atoms, 96 k-points, spin-polarised): 53 s (bands at 4 k-points) and 90 s (bands at 52 k-points) on 16 vCPUs (AMD EPYC).", "r²SCAN+U+SOC single point with band energies (36 atoms, 24 k-points, bands at 10 k-points): 6.4 min on 16 vCPUs (AMD EPYC).", "Together these used 3.1 vCPU-hours."]}}